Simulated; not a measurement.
{"formula": "Li4Y3AsS8", "space_group": "R-3m", "property": "band gap", "method": {"name": "HSE06, without phonons or spin–orbit coupling, but for the values that name the coupling", "program": "dft", "known_error": "In our tests on 150 semiconductors to which it gave 1 to 4 eV, HSE06 missed the measured gap by 0.3 eV on average, and was up to about 1 eV too narrow in ionic ones."}, "notes": ["Whether the gap is direct is left open, since the calculated cell is nearly 4 copies of a smaller one, whose bands it folds together."], "values": {"band_gap_eV": 2.62, "gap_type": null, "least_direct_gap_eV": null, "band_gap_with_spin_orbit_eV": 2.62}, "structure": {"cell": {"a": 7.716, "c": 18.445}, "sites": [["Li", "3a", 0, 0, 0], ["Li", "9e", 0.5, 0, 0], ["Y", "9d", 0.5, 0, 0.5], ["As", "3b", 0, 0, 0.5], ["S", "6c", 0, 0, 0.2504], ["S", "18h", 0.1604, 0.8396, 0.582]], "relaxed_in": "r²SCAN", "starting_structure": "a calculated one from the Alexandria database"}, "ground_state": {"method": "r²SCAN", "program": "dft", "energy_above_hull_meV_per_atom": 39, "band_gap_eV": 2.24, "magnetic_order": "none"}, "notes_on_the_results": {"notes": ["Spin–orbit coupling doesn't change the gap in r²SCAN on this structure, and so is taken not to change HSE06's."]}, "run_times": {"this_property": ["HSE06 single point with band energies (16 atoms, 3×3×3 k-mesh, bands at 4 k-points): 14 s on 16 vCPUs (AMD EPYC).", "r²SCAN+SOC single point with band energies (16 atoms, 3×3×3 k-mesh, with a search for the band edges over many further k-points): 7 s on 16 vCPUs (AMD EPYC).", "Together these used 5.6 vCPU-minutes.", "Of these, the runs added for a study of the band edges with spin–orbit coupling (methods run: r²SCAN+SOC) used 1.9 vCPU-minutes.", "A calculation may also rest on runs that weren't added for it."]}}